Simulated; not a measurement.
{"formula": "CaInGaO4", "space_group": "Cmcm", "property": "effective masses", "method": {"name": "r²SCAN without spin–orbit coupling or phonons, as the bare bands' conductivity masses, averaged over each edge's carriers at 300 K", "program": "The DFT code and BoltzTraP2 26.3.1", "known_error": "In our tests against HSE06 with spin–orbit coupling, r²SCAN's mean masses were 8% off for the electrons of 12 semiconductors and 13% off for the holes of nine, which were mostly too light."}, "notes": ["A carrier's mass is the harmonic mean over directions.", "The distance to the next band is the least at one k-point, among the states within 0.1 eV of the edge.", "The remaining notes are on the crystal's structure and ground state.", "The gap of an oxide of Zn, Cd, In or tetravalent Sn in r²SCAN is often half the real one."], "structure": {"cell": {"a": 6.112, "b": 9.582, "c": 6.583}, "sites": [["Ca", "4a", 0, 0, 0], ["In", "4c", 0, 0.3445, 0.25], ["Ga", "4c", 0, 0.6466, 0.25], ["O", "8f", 0, 0.2428, 0.5227], ["O", "8g", 0.2262, 0.513, 0.25]], "relaxed_in": "r²SCAN", "starting_structure": "a calculated one from the Alexandria database"}, "values": {"electron_mass_mₑ": 0.31, "electron_masses_by_direction_mₑ": {"along c": 0.25, "along b": 0.33, "along a": 0.38}, "electron_density_of_states_mass_mₑ": 0.31, "effective_density_of_conduction_states_at_300_K_per_cm3": 4.3e+18, "conduction_bottom_at": "Γ", "distance_to_the_next_conduction_band_eV": 2.75, "hole_mass_mₑ": 2.5, "hole_masses_by_direction_mₑ": {"along a": 0.97, "along c": 8.8, "along b": 21}, "hole_density_of_states_mass_mₑ": 5.6, "effective_density_of_valence_states_at_300_K_per_cm3": 3.3e+20, "valence_top_at": "Γ", "distance_to_the_next_valence_band_eV": 0.0}, "ground_state": {"method": "r²SCAN", "program": "dft", "energy_above_hull_meV_per_atom": 95, "magnetic_order": "none"}, "run_times": {"this_property": ["r²SCAN single point with band energies (14 atoms, 48 k-points, bands at 60 k-points): 14 s on 4 vCPUs (AMD EPYC).", "r²SCAN single point with band energies, 5 runs (14 atoms, 48 k-points): from 8 s (bands at 254 k-points) to 12 s (bands at 320 k-points) on 16 vCPUs (AMD EPYC), summing to 49 s.", "BoltzTraP2, band interpolation and Boltzmann transport (14 atoms, 4 bands, 587 irreducible k-points): 31 s on 4 vCPUs (AMD EPYC).", "Together these used 16 vCPU-minutes."]}}